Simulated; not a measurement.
{"material": "amorphous Si₀.₆Y₀.₄O₁.₈ on monolayer MoSe₂", "family": "amorphous insulators on monolayer channels", "design": {"channel": "MoSe2", "host": "Si", "guest": "Y", "share": 0.4, "nitrogen": 0}, "what": "one periodic stack of amorphous Si₀.₆Y₀.₄O₁.₈ and monolayer MoSe₂, with two interfaces", "formula": "Mo12Y18H8O85Se24Si27", "method": "A stack is periodic, with one perfect trigonal prismatic sheet of 12 formula units between the two faces of a film of the insulator. The film was melted and quenched alone by the learned potential PET-MAD, with every mass set to 25 u, and four hydrogens on each face, which extra anions balance (two H₂O in an oxide). Restraints kept it within 21 Å, the anions apart, and each hydrogen on an anion near its face. That potential, with D3's dispersion, laid the sheet on the film and set the stack's height. Then r²SCAN+rVV10 relaxed its atoms for up to about eight steps at Γ, and r²SCAN at one other k-point lined up the sheet and the film's middle by the potentials at their atoms. The insulator's edges are medians over 6 cells of the glass alone, which PET-MAD quenched and r²SCAN relaxed. They are from PBE0 with 1/ε∞ of exact exchange, in one snapshot of PET-MAD's zero-point and 300 K vibrations. The sheet is cut from the 2H crystal, as r²SCAN+rVV10 relaxes that. Its edges are the free sheet's in HSE06, each moved as spin–orbit coupling moves r²SCAN's. The code is our DFT code, but for the crystal, the spin–orbit shifts and the glass's ε∞, which are VASP's.", "check_against_measurements": {"summary": "This method failed its check, against 20 barriers for holes by photoemission on MoS₂ and WS₂ of one or more layers. A change of insulator was 1.31 eV off (root mean square), where 0.5 was allowed and predicting no change gives 1.28. The values were 1.0 eV off, and the worst, one each of TiO₂ and ZnO, 2.5 eV. Three changes of channel on silica were 0.95 eV off, against 0.57. Six conduction edges by internal photoemission were from 0.4 eV too low to 1.4 eV too high. These figures are from before hydrogen was tethered to the anions in the melt. The channel's gap, which the barrier for electrons subtracts, is unchecked, as are the density, the permittivity and the bonds.", "properties": {}}, "caveats": ["The barriers rest on the dipoles of the film's faces, which the potential and the assumed amount of hydrogen set, and the standard errors leave that out. The potential feels no long-range field, and nothing keeps a film unpolarised. So a stack's barriers are for the film's middle, between faces whose own can differ by 2 eV. An insulator that is grown on a sheet may meet it quite differently, and its screening of the sheet's gap isn't included.", "A stack has a gap if r²SCAN gives it over 0.3 eV at its one k-point. The others are averaged in, and the mean is unsound if they are the majority.", "By our own rule, a cell is partly crystallised if its cations' strongest Bragg peak is over half a perfect crystal's. Glassy ones have 0.15 to 0.4 of it, and some lie between.", "The hybrid's gaps of these glasses can miss those of real films by about 2 eV either way. Silica's is 9.9 eV against a measured 8.9 (Afanas'ev and Stesmans, 2000).", "The quick quench leaves defects in some films, such as molecules of water, or silicon with under four anions."], "this_stack": {"electron_barrier_ev": 2.484, "hole_barrier_ev": 3.326, "r2scan_gap_at_one_k_point_ev": 1.991}, "mean_of_all_stacks": {"electron_barrier_ev": 2.46, "hole_barrier_ev": 3.351, "percent_with_a_gap": 100.0}, "partly_crystallised": false, "strongest_bragg_peak_of_the_cations": 0.154, "closest_pair_across_without_hydrogen": {"atoms": "Se–O", "angstrom": 2.96}, "hydrogens_on_no_anion": 0, "quench_ps": 13.8, "structure_from_learned_potential": {"lattice_angstrom": [[11.46, 0.0, 0.0], [-5.73, 9.924, 0.0], [0.0, 0.0, 26.159]], "sites_fractional": [["Mo", 0.1663, 0.67, 0.0644], ["Se", 0.8341, 0.3355, 0.0009], ["Se", 0.8351, 0.3388, 0.1277], ["Mo", 0.3341, 0.0036, 0.0651], ["Se", 0.0008, 0.6708, 0.0005], ["Se", 0.9992, 0.6691, 0.1272], ["Mo", 0.1682, 0.1715, 0.0636], ["Se", 0.8349, 0.8379, 0.0009], ["Se", 0.8329, 0.8347, 0.1277], ["Mo", 0.3345, 0.5051, 0.0629], ["Se", 0.0004, 0.1698, 0.001], ["Se", 0.0021, 0.1713, 0.1272], ["Mo", 0.4995, 0.8359, 0.0648], ["Se", 0.1663, 0.5042, 0.0003], ["Se", 0.1685, 0.5041, 0.1271], ["Mo", 0.5022, 0.3378, 0.0623], ["Se", 0.168, 0.0033, 0.0012], ["Se", 0.1664, 0.0045, 0.1276], ["Mo", 0.6671, 0.6704, 0.0635], ["Se", 0.3338, 0.3373, 0.9996], ["Se", 0.3381, 0.3404, 0.1249], ["Mo", 0.8352, 0.0028, 0.065], ["Se", 0.5008, 0.6726, 0.0001], ["Se", 0.5, 0.6689, 0.1272], ["Mo", 0.669, 0.1705, 0.065], ["Se", 0.3331, 0.8377, 0.0022], ["Se", 0.3329, 0.8364, 0.1283], ["Mo", 0.8343, 0.5033, 0.0635], ["Se", 0.5021, 0.167, 0.0015], ["Se", 0.5013, 0.1728, 0.1268], ["Mo", 0.9997, 0.8361, 0.0645], ["Se", 0.6688, 0.5048, 0.9995], ["Se", 0.6672, 0.5031, 0.1263], ["Mo", 0.0012, 0.3374, 0.0642], ["Se", 0.6678, 0.0015, 0.0028], ["Se", 0.6673, 0.0027, 0.1282], ["O", 0.165, 0.5026, 0.4648], ["O", 0.8858, 0.5719, 0.6847], ["Y", 0.5937, 0.5267, 0.305], ["Si", 0.8835, 0.8087, 0.8223], ["O", 0.519, 0.5466, 0.5877], ["Si", 0.1198, 0.2151, 0.3623], ["Si", 0.7532, 0.777, 0.4132], ["O", 0.9358, 0.5601, 0.2586], ["O", 0.1196, 0.6273, 0.6387], ["Si", 0.2448, 0.3341, 0.7039], ["O", 0.8369, 0.1111, 0.7572], ["O", 0.5596, 0.7661, 0.7241], ["O", 0.8908, 0.508, 0.3701], ["O", 0.9657, 0.7487, 0.325], ["O", 0.2545, 0.3585, 0.3549], ["Si", 0.394, 0.8993, 0.395], ["O", 0.8756, 0.9802, 0.2682], ["Si", 0.4991, 0.6731, 0.574], ["O", 0.8757, 0.9967, 0.5785], ["O", 0.836, 0.7444, 0.5822], ["Y", 0.7157, 0.5534, 0.6324], ["Y", 0.9223, 0.4967, 0.7703], ["O", 0.2103, 0.2325, 0.2309], ["O", 0.5492, 0.8004, 0.8224], ["O", 0.507, 0.2641, 0.6236], ["Y", 0.8036, 0.042, 0.3329], ["O", 0.4121, 0.5646, 0.4412], ["O", 0.4327, 0.9632, 0.5667], ["Y", 0.3463, 0.3389, 0.5892], ["O", 0.6608, 0.3894, 0.2976], ["O", 0.3369, 0.8363, 0.8124], ["Y", 0.1775, 0.8576, 0.7768], ["Y", 0.0787, 0.9471, 0.3977], ["O", 0.3808, 0.6454, 0.5319], ["O", 0.114, 0.1655, 0.4207], ["O", 0.7117, 0.8073, 0.6467], ["O", 0.5761, 0.4853, 0.6991], ["O", 0.2748, 0.9358, 0.3744], ["Y", 0.6032, 0.1178, 0.6112], ["O", 0.3054, 0.0293, 0.6523], ["Y", 0.9591, 0.7596, 0.5094], ["O", 0.299, 0.5885, 0.8394], ["O", 0.7402, 0.6423, 0.3788], ["O", 0.2311, 0.4073, 0.6545], ["O", 0.8246, 0.2884, 0.5955], ["O", 0.4165, 0.8205, 0.8998], ["O", 0.4572, 0.7275, 0.626], ["O", 0.9461, 0.1583, 0.6607], ["Si", 0.7698, 0.8374, 0.5876], ["O", 0.3086, 0.2471, 0.6786], ["O", 0.751, 0.2141, 0.3134], ["O", 0.3852, 0.449, 0.2693], ["O", 0.9995, 0.8134, 0.2267], ["Si", 0.5586, 0.2412, 0.7714], ["Si", 0.5072, 0.4651, 0.7536], ["Y", 0.1079, 0.0111, 0.2549], ["Si", 0.3933, 0.7504, 0.8445], ["O", 0.9563, 0.7282, 0.799], ["O", 0.9522, 0.3566, 0.709], ["O", 0.5327, 0.1214, 0.8091], ["O", 0.4626, 0.9937, 0.4424], ["Y", 0.9563, 0.4278, 0.3111], ["O", 0.5654, 0.5924, 0.7908], ["Si", 0.8931, 0.6465, 0.3747], ["O", 0.6134, 0.782, 0.3998], ["O", 0.9689, 0.3656, 0.8196], ["O", 0.7774, 0.822, 0.7834], ["O", 0.3447, 0.4249, 0.7497], ["O", 0.7577, 0.6591, 0.2619], ["O", 0.1738, 0.4965, 0.2987], ["O", 0.656, 0.1091, 0.8909], ["Si", 0.0649, 0.5173, 0.506], ["Y", 0.7618, 0.18, 0.818], ["Si", 0.9983, 0.0954, 0.6164], ["O", 0.6123, 0.9749, 0.6601], ["O", 0.7809, 0.4863, 0.566], ["Y", 0.1738, 0.385, 0.818], ["O", 0.362, 0.7468, 0.4059], ["Si", 0.2981, 0.4774, 0.3117], ["Si", 0.6242, 0.2359, 0.2966], ["O", 0.1256, 0.0935, 0.3317], ["Si", 0.1519, 0.0655, 0.8258], ["O", 0.127, 0.5023, 0.5593], ["O", 0.2878, 0.3869, 0.5136], ["O", 0.1979, 0.2175, 0.8453], ["O", 0.1334, 0.8551, 0.5841], ["Y", 0.0378, 0.398, 0.628], ["O", 0.0987, 0.6726, 0.5088], ["O", 0.0985, 0.9603, 0.4812], ["Si", 0.0486, 0.6651, 0.6834], ["O", 0.1018, 0.2183, 0.5811], ["Si", 0.306, 0.5202, 0.488], ["O", 0.4249, 0.225, 0.8942], ["Si", 0.6152, 0.75, 0.7797], ["O", 0.1093, 0.6524, 0.7381], ["Si", 0.7877, 0.3568, 0.5468], ["Si", 0.9129, 0.6874, 0.2638], ["O", 0.2739, 0.9788, 0.2732], ["Y", 0.2523, 0.7482, 0.5744], ["O", 0.8018, 0.722, 0.8731], ["Si", 0.4522, 0.676, 0.3971], ["Si", 0.3696, 0.0057, 0.3197], ["O", 0.4319, 0.6074, 0.3408], ["O", 0.989, 0.9651, 0.8375], ["O", 0.4963, 0.1752, 0.7155], ["Y", 0.4355, 0.0915, 0.5074], ["O", 0.9054, 0.4056, 0.5019], ["O", 0.7218, 0.3261, 0.7716], ["O", 0.7861, 0.7664, 0.471], ["O", 0.5011, 0.3404, 0.7862], ["O", 0.977, 0.7345, 0.4231], ["O", 0.4826, 0.1616, 0.3297], ["O", 0.0671, 0.0145, 0.6395], ["O", 0.5754, 0.1621, 0.2401], ["O", 0.6413, 0.2294, 0.5307], ["O", 0.1807, 0.0478, 0.7663], ["O", 0.3214, 0.1829, 0.5357], ["O", 0.2245, 0.9882, 0.8539], ["O", 0.0932, 0.8258, 0.6845], ["Si", 0.1472, 0.9319, 0.6365], ["O", 0.4611, 0.9323, 0.3364], ["Y", 0.1404, 0.1596, 0.5014], ["Si", 0.4061, 0.1829, 0.6703], ["O", 0.9863, 0.223, 0.3457], ["O", 0.8628, 0.9165, 0.3844], ["Si", 0.5843, 0.8256, 0.6669], ["Y", 0.4184, 0.0062, 0.8763], ["O", 0.6382, 0.7989, 0.5528], ["O", 0.1051, 0.2597, 0.7382], ["Si", 0.9469, 0.2143, 0.7195], ["H", 0.8261, 0.8865, 0.2574], ["H", 0.1883, 0.262, 0.1997], ["H", 0.2907, 0.3219, 0.2467], ["H", 0.645, 0.1656, 0.2187], ["H", 0.3514, 0.2317, 0.8775], ["H", 0.7466, 0.751, 0.8903], ["H", 0.6766, 0.0691, 0.9194], ["H", 0.5027, 0.3137, 0.8922]]}, "structure_after_r2scan": {"lattice_angstrom": [[11.46, 0.0, 0.0], [-5.73, 9.924, 0.0], [0.0, 0.0, 26.159]], "sites_fractional": [["Mo", 0.1856, 0.7052, 0.0657], ["Se", 0.8515, 0.3699, 0.0029], ["Se", 0.8541, 0.3733, 0.1305], ["Mo", 0.3529, 0.0389, 0.0678], ["Se", 0.0189, 0.7047, 0.0021], ["Se", 0.0191, 0.7027, 0.1295], ["Mo", 0.1866, 0.2058, 0.0662], ["Se", 0.8527, 0.8714, 0.003], ["Se", 0.8519, 0.8689, 0.1305], ["Mo", 0.3528, 0.539, 0.0654], ["Se", 0.0187, 0.2041, 0.0031], ["Se", 0.0197, 0.2064, 0.1295], ["Mo", 0.5181, 0.8707, 0.0672], ["Se", 0.1855, 0.5386, 0.0019], ["Se", 0.1866, 0.5391, 0.1295], ["Mo", 0.5199, 0.372, 0.0656], ["Se", 0.1862, 0.0376, 0.0036], ["Se", 0.1839, 0.0377, 0.1302], ["Mo", 0.6854, 0.7047, 0.0663], ["Se", 0.3525, 0.3715, 0.002], ["Se", 0.355, 0.3741, 0.1286], ["Mo", 0.8534, 0.0367, 0.0673], ["Se", 0.5196, 0.7068, 0.0025], ["Se", 0.5181, 0.7032, 0.13], ["Mo", 0.6871, 0.2051, 0.0677], ["Se", 0.3535, 0.8751, 0.0037], ["Se", 0.3509, 0.8703, 0.1308], ["Mo", 0.8528, 0.5379, 0.0659], ["Se", 0.5214, 0.2031, 0.0042], ["Se", 0.5197, 0.2076, 0.1304], ["Mo", 0.0181, 0.8694, 0.0666], ["Se", 0.6863, 0.5389, 0.0022], ["Se", 0.686, 0.5378, 0.1297], ["Mo", 0.0194, 0.3724, 0.0661], ["Se", 0.6869, 0.0372, 0.0052], ["Se", 0.6861, 0.0367, 0.131], ["O", 0.1588, 0.4946, 0.4639], ["O", 0.877, 0.5597, 0.6826], ["Y", 0.5982, 0.5181, 0.3029], ["Si", 0.8744, 0.7985, 0.8198], ["O", 0.51, 0.5373, 0.5871], ["Si", 0.1291, 0.2107, 0.3613], ["Si", 0.7535, 0.772, 0.4129], ["O", 0.9479, 0.5663, 0.2591], ["O", 0.1119, 0.6166, 0.6379], ["Si", 0.2345, 0.3238, 0.7035], ["O", 0.8248, 0.0986, 0.7559], ["O", 0.5477, 0.7559, 0.7235], ["O", 0.89, 0.5011, 0.3693], ["O", 0.9695, 0.7464, 0.3273], ["O", 0.265, 0.352, 0.3519], ["Si", 0.3955, 0.8934, 0.3937], ["O", 0.8903, 0.9897, 0.2649], ["Si", 0.4912, 0.6642, 0.5734], ["O", 0.87, 0.9852, 0.5776], ["O", 0.8258, 0.7318, 0.5826], ["Y", 0.706, 0.5379, 0.631], ["Y", 0.9132, 0.4827, 0.7703], ["O", 0.2033, 0.24, 0.231], ["O", 0.5397, 0.788, 0.8222], ["O", 0.5, 0.257, 0.6236], ["Y", 0.8152, 0.0427, 0.3309], ["O", 0.4066, 0.5558, 0.441], ["O", 0.4232, 0.9524, 0.5657], ["Y", 0.3382, 0.3291, 0.5886], ["O", 0.6694, 0.383, 0.2921], ["O", 0.3279, 0.8222, 0.8112], ["Y", 0.1695, 0.8451, 0.7756], ["Y", 0.0802, 0.9383, 0.3963], ["O", 0.3725, 0.636, 0.5313], ["O", 0.123, 0.1608, 0.4196], ["O", 0.7034, 0.802, 0.6463], ["O", 0.5663, 0.4743, 0.6982], ["O", 0.2789, 0.9335, 0.3728], ["Y", 0.5927, 0.107, 0.6102], ["O", 0.2981, 0.022, 0.6509], ["Y", 0.9564, 0.7531, 0.5099], ["O", 0.2895, 0.5737, 0.8378], ["O", 0.741, 0.6362, 0.3792], ["O", 0.2201, 0.3971, 0.6543], ["O", 0.8152, 0.2775, 0.5943], ["O", 0.4, 0.8018, 0.8994], ["O", 0.4487, 0.7188, 0.6251], ["O", 0.9375, 0.148, 0.6595], ["Si", 0.7616, 0.8267, 0.5875], ["O", 0.2993, 0.2374, 0.6784], ["O", 0.7602, 0.2115, 0.3125], ["O", 0.3939, 0.4522, 0.2668], ["O", 0.0049, 0.8179, 0.2289], ["Si", 0.5478, 0.2303, 0.7713], ["Si", 0.4969, 0.4543, 0.7526], ["Y", 0.1205, 0.0173, 0.2525], ["Si", 0.3828, 0.7353, 0.8437], ["O", 0.9469, 0.7178, 0.7967], ["O", 0.9422, 0.3445, 0.7085], ["O", 0.5201, 0.1111, 0.8096], ["O", 0.4618, 0.9849, 0.442], ["Y", 0.9616, 0.4273, 0.3094], ["O", 0.5573, 0.582, 0.7896], ["Si", 0.8934, 0.6399, 0.3755], ["O", 0.6123, 0.7745, 0.4017], ["O", 0.9574, 0.3501, 0.8188], ["O", 0.7676, 0.8115, 0.7812], ["O", 0.3348, 0.4153, 0.7489], ["O", 0.7639, 0.6572, 0.2633], ["O", 0.1784, 0.4907, 0.2983], ["O", 0.6402, 0.079, 0.8887], ["Si", 0.0573, 0.5062, 0.5055], ["Y", 0.7489, 0.1648, 0.8174], ["Si", 0.9912, 0.084, 0.6161], ["O", 0.6001, 0.9658, 0.6601], ["O", 0.7739, 0.4759, 0.564], ["Y", 0.1627, 0.3703, 0.8187], ["O", 0.3605, 0.7398, 0.404], ["Si", 0.3051, 0.4746, 0.3105], ["Si", 0.6312, 0.2291, 0.2951], ["O", 0.1306, 0.0864, 0.3309], ["Si", 0.1438, 0.0532, 0.8236], ["O", 0.118, 0.4879, 0.5586], ["O", 0.2795, 0.377, 0.5131], ["O", 0.1905, 0.2044, 0.8442], ["O", 0.1258, 0.8463, 0.5837], ["Y", 0.0272, 0.3872, 0.6275], ["O", 0.0922, 0.6618, 0.5095], ["O", 0.101, 0.9522, 0.4803], ["Si", 0.0395, 0.6531, 0.6826], ["O", 0.0971, 0.2051, 0.5809], ["Si", 0.2989, 0.5108, 0.4873], ["O", 0.4087, 0.2031, 0.8969], ["Si", 0.6052, 0.7391, 0.7787], ["O", 0.0987, 0.6387, 0.7373], ["Si", 0.779, 0.3452, 0.5451], ["Si", 0.9205, 0.6904, 0.2654], ["O", 0.2843, 0.9829, 0.2717], ["Y", 0.2455, 0.7384, 0.5743], ["O", 0.794, 0.7138, 0.871], ["Si", 0.452, 0.6693, 0.3973], ["Si", 0.377, 0.0054, 0.3189], ["O", 0.4355, 0.6026, 0.3411], ["O", 0.9804, 0.9552, 0.8342], ["O", 0.4877, 0.1648, 0.7151], ["Y", 0.4257, 0.08, 0.506], ["O", 0.8978, 0.3941, 0.5003], ["O", 0.7113, 0.3144, 0.7717], ["O", 0.7882, 0.7641, 0.4709], ["O", 0.4895, 0.329, 0.7852], ["O", 0.9767, 0.7261, 0.4242], ["O", 0.492, 0.161, 0.3301], ["O", 0.0557, 0.0008, 0.641], ["O", 0.5763, 0.1423, 0.2415], ["O", 0.6323, 0.2181, 0.5291], ["O", 0.1753, 0.0369, 0.7643], ["O", 0.316, 0.1745, 0.5355], ["O", 0.2128, 0.9726, 0.8518], ["O", 0.088, 0.8147, 0.6839], ["Si", 0.1396, 0.9223, 0.6364], ["O", 0.4648, 0.9287, 0.3355], ["Y", 0.1356, 0.1488, 0.5006], ["Si", 0.3981, 0.1748, 0.6701], ["O", 0.9962, 0.2202, 0.3456], ["O", 0.863, 0.9102, 0.3832], ["Si", 0.5745, 0.817, 0.6665], ["Y", 0.4053, 0.9884, 0.8759], ["O", 0.6308, 0.7893, 0.5522], ["O", 0.0946, 0.2474, 0.7377], ["Si", 0.9367, 0.2021, 0.7188], ["H", 0.8403, 0.8993, 0.2508], ["H", 0.1566, 0.2686, 0.2079], ["H", 0.2898, 0.3273, 0.2432], ["H", 0.6414, 0.1346, 0.2208], ["H", 0.3387, 0.2146, 0.8796], ["H", 0.7419, 0.7449, 0.8892], ["H", 0.6533, 0.0242, 0.9134], ["H", 0.4853, 0.2922, 0.9011]]}, "definitions": "The barrier for holes is the channel's valence edge less the insulator's, and that for electrons is the insulator's conduction edge less the channel's. By our own rule, the glass's valence edge passes over one filled level for every 20 anions, which in oxides usually puts it 0.2 to 0.7 eV under the highest, and with nitrogen can put it further. Its conduction edge passes over up to as many empty levels that are spread over fewer than ten atoms.", "run_times": ["r²SCAN and HSE06 on the channel in our DFT code, 2 runs (3 to 12 atoms): 10 to 58 s each on 16 vCPUs (AMD EPYC).", "melt, quench and vibrations of the glass with PET-MAD, 6 runs (112 atoms): 1,840 to 2,457 s each on 4 vCPUs (AMD EPYC).", "r²SCAN relaxation of the glass in our DFT code, 6 runs (112 atoms): 93 to 392 s each on 16 vCPUs (AMD EPYC, Intel Xeon).", "levels of the glass in our DFT code, once with HSE06 and twice with dielectric-dependent PBE0, 6 runs (112 atoms): 180 to 493 s each on 16 vCPUs (AMD EPYC, Intel Xeon).", "melt and quench of the film with PET-MAD, 16 runs (138 atoms): 1,823 to 3,095 s each on 4 vCPUs (AMD EPYC).", "relaxation of the sheet on the film with PET-MAD and D3, 16 runs (174 atoms): 323 to 817 s each on 4 vCPUs (AMD EPYC, Intel Xeon).", "r²SCAN+rVV10 relaxation of the stack in our DFT code, 16 runs (174 atoms): 88 to 236 s each on 16 vCPUs (AMD EPYC, Intel Xeon)."]}